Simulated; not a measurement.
{"formula": "Sc5Ti3N8", "space_group": "R-3m", "property": "Bader charges", "method": {"name": "r²SCAN, with Bader's analysis of the density", "program": "our DFT code", "known_error": "In our tests on over 100 crystals, our DFT code's and VASP's mean charges of an element differed by 0.01 e in the median, and by about 0.3 e at most, in perchlorates, where our DFT code's match a calculation with all the electrons."}, "notes": ["A Bader charge is not an oxidation state: in a salt it's usually smaller, and in an alloy it also counts how the atoms share the space.", "Our own script averages the atoms' charges, and gives any maximum of the density on a bond between two like atoms of a non-metal or metalloid to those atoms.", "Electrons between the atoms, as in an electride, count as an atom's unless the density has a maximum there."], "values": {"mean_charges_e": {"Sc": 1.81, "Ti": 1.93, "N": -1.85}, "mean_basin_volumes_Å3": {"Sc": 8.5, "Ti": 7.9, "N": 12.8}}, "structure": {"cell": {"a": 6.193, "c": 15.229}, "sites": [["Sc", "3a", 0, 0, 0], ["Sc", "3b", 0, 0, 0.5], ["Sc", "9d", 0.5, 0, 0.5], ["Ti", "9e", 0.5, 0, 0], ["N", "6c", 0, 0, 0.2545], ["N", "18h", 0.1632, 0.8368, 0.5868]], "relaxed_in": "r²SCAN", "starting_structure": "a calculated one from the Alexandria database"}, "ground_state": {"method": "r²SCAN", "program": "our DFT code", "energy_above_hull_meV_per_atom": 4, "magnetic_order": "none"}, "run_times": {"this_property": ["Our DFT code, r²SCAN single point with Bader charges (16 atoms, 8×8×8 k-mesh): 19 s on 4 vCPUs (AMD EPYC)."]}}